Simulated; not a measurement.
{"film": "amorphous In–Ga–Zn oxide (In:Ga:Zn = 3:1:1)", "defect": "one added H", "method": "Plane-wave PAW DFT in VASP 6.6.1, with the potentials In_d, Ga_d_GW, Zn, O and H, at 450 eV, in a periodic amorphous cell of about 72 metal atoms, made self-consistent at the one k-point (¼, ¼, ¼). Each run begins with a rough one in PBEsol, which in a charged cell gives a BRMIX warning, as it starts from neutral atoms. Every run is a single point at a structure that r²SCAN relaxed in our DFT code, in a cell that a learned potential had quenched. A defect's structure is a minimum from a search about one site. It needn't be the lowest there, nor its charge the stable one. The cell has one defect for about 100 O, and a uniform background cancels any charge. Its O are matched to the perfect film's by the least movement, which also names any vacant site, and a distance from the defect is from the nearest of that site and its H. r²SCAN and LAK are meta-GGAs, and HSE06 is a screened hybrid. A shift is a core electron's binding energy, as XPS sees it, less its element's mean in the perfect cell. An initial-state shift has no hole, and is that of the depth of r²SCAN's 1s level, for the metals too. A shift with the hole comes from the cost in total energy of taking an electron from one atom's O 1s, In 3d, Ga 2p or Zn 2p shell and out of the cell, while the valence electrons relax, without spin, and the atoms and the other core electrons are held. That cost less the 1s level's depth is set against its mean over eight O, or two atoms of that metal, drawn at random from the perfect cell, and the difference is added to the initial-state shift. A defect's cell is aligned with the perfect one on the levels of the half of the atoms that lie furthest from the defect. The atoms described are any hydroxyl's O, the nearest metal to any H on metal and, where electrons are trapped, the nearby metal or pair of metals whose spheres gain most s electrons in r²SCAN. Beside an H, those must also match the metals that hold the electrons in our DFT code. If that leaves no O or no metal, the most changed one is added, which is that within 4 Å whose 1s level the defect moves most, up or down. In, Ga and Zn count as bonded to O within 2.65, 2.35 and 2.5 Å, and to H within 2.45, 2.2 and 2.25, and H to O within 1.3.", "film's_making": "The film is modelled by 8 cubic, periodic and stoichiometric cells of 168 atoms, with no surface and no hydrogen of their own. A learned potential cooled each from a melt, at 10 K/ps from 1,900 to 700 K, at no pressure. r²SCAN relaxed the cells to zero pressure, though a cube keeps a shear stress of about 1 GPa, and aged them: it put a vacancy (neutral, and +2) or a proton at each O, or a hydride beside each metal atom, relaxed, undid that and relaxed again, and kept any form that was over 0.04 eV lower with no O–O or metal–metal bond. A wider search can still find lower ones. A sputtered or ALD film isn't made so, and its structure may differ.", "known_errors": "An initial-state shift can have the wrong sign beside a defect: in our first 450 or so defects, r²SCAN's hole added 0.4 to 1.0 eV at a hydroxyl, and took 0.3 to 1.0 eV from a metal with trapped electrons, 0.2 ± 0.1 from a hydride's metal and 0.1 ± 0.2 from an O beside a vacancy. Beside a charged defect that was alone, with no free carriers, the shifts would be roughly 0.2 eV higher for each positive charge and lower for each negative one, which can be 100% of them, and that isn't added. The few drawn atoms leave the zero of the shifts with a hole unsure by about 0.04 eV, or 8% of a shift of 0.5 eV. In five defects' cells, a cutoff of 600 eV or four k-points moved r²SCAN's shifts by at most 0.01 eV, or 2% of their mean size. Between gases, such shifts were within about 5% of those of PySCF with all electrons, though each metal had only two or three gases. No larger cell was tried, and no second code has repeated a film.", "lab_check": "Against hydroxyls' measured O 1s shifts in eight crystalline hydroxides and oxyhydroxides, r²SCAN's were 14% (0.16 eV) off on average, mostly too small, which passes our bar of 25%. LAK's and HSE06's were 12% off. In amorphous InGaZnO₄, ZnGa₂O₄ and ZnAl₂O₄, seven separations of O 1s from a metal's line, less the same in that metal's own oxide, were 92% (0.23 eV) off in r²SCAN, which misses that bar, though the sources themselves scatter by 0.1 to 0.3 eV. The shifts of metal–metal bonds in GaSe and InSe had the right sign and were 33% too small, but are too few for a test. No shift at a vacancy or a hydride was checked.", "series": "XPS shifts: added H atoms in amorphous In–Ga–Zn oxide (In:Ga:Zn = 3:1:1)", "cell": {"name": "cell 5, site 126", "atoms_with_no_defect": "In42 Ga14 Zn14 O98", "side_Å": 13.07, "film's_density_g/cm³": 6.27}, "charge": "−1", "hydrogen_is": "H on metal", "atoms_within_4_Å_of_the_defect_or_described_below,_by_their_numbers_in_this_cell,_xyz_in_Å": "H 168: 0.00 0.00 0.00; In 28: -1.47 -0.83 -0.87; In 36: 1.36 0.76 -1.26; O 73: -0.36 0.23 -2.47; O 132: 2.24 -1.07 -0.67; O 76: -0.04 1.30 2.23; O 70: -1.85 -1.43 1.13; O 151: 0.08 2.52 -0.76; Zn 60: -1.41 -0.02 2.30; Ga 51: -0.15 2.67 1.04; O 124: -2.71 1.08 -1.15; O 158: -0.46 -2.75 -1.73; O 155: 0.93 -2.92 1.34; In 25: 1.38 -2.98 -0.69; In 22: -1.24 2.19 -2.35; O 126: 2.71 2.35 -0.72; In 41: -0.96 -2.92 2.30; In 30: 1.84 1.56 3.03; O 117: -3.18 -1.98 -1.29; O 163: -1.83 3.43 0.87; O 147: -0.64 -1.29 3.73", "about_this_form": ["This form came from a search for H on metal, which usually isn't the lowest at this charge: in r²SCAN a hydroxyl beside a metal–metal bond is often lower."], "atoms": [{"line": "O 1s of atom 70", "is": "the most changed O within 4 Å", "neighbours_(and_how_many_O_each_metal_has)": "Zn at 1.89 Å (4 O), In at 2.09 Å (5 O), In at 2.12 Å (5 O)", "from_the_defect_Å": 2.6, "in_the_perfect_film": "Zn at 1.89 Å (4 O), In at 2.03 Å (5 O), In at 2.12 Å (5 O)", "moved_from_there_Å": 0.53, "initial-state_shift_in_r²SCAN_eV": -1.06, "of_which_the_change_from_the_perfect_film_eV": -0.36, "shift_with_the_hole_eV": {"r²SCAN": -1.15, "LAK": -1.18, "HSE06": -1.21}}, {"line": "In 3d of atom 28", "is": "the nearest metal to an H on metal", "neighbours": "O at 2.10, 2.12, 2.22, 2.29 and 2.33 Å; H at 1.90 Å; nearest metal In at 3.25 Å", "from_the_defect_Å": 1.9, "in_the_perfect_film": "O at 2.03, 2.07, 2.10, 2.25 and 2.27 Å; nearest metal In at 3.26 Å", "moved_from_there_Å": 0.23, "initial-state_shift_in_r²SCAN_eV": -0.13, "of_which_the_change_from_the_perfect_film_eV": -0.1, "shift_with_the_hole_eV": {"r²SCAN": -0.3, "LAK": -0.31, "HSE06": -0.32}}], "other_atoms_within_4_Å": {"columns": "the atom (and its neighbours), its distance from the defect in Å, its initial-state shift in r²SCAN, and the change in that from the perfect film, in eV", "rows": ["In 36 (5 O and 1 H, was 6 O) 2.00 -0.07 0.21", "O 73 (In3Zn) 2.51 -0.07 -0.32", "O 132 (In2Ga) 2.57 -0.44 -0.17", "O 76 (InGaZn) 2.58 0.18 0.19", "O 151 (In3Ga, was In2Ga) 2.64 -0.06 0.13", "Zn 60 (4 O) 2.70 -0.42 0.06", "Ga 51 (4 O) 2.87 0.13 0.22", "O 124 (In3Zn) 3.14 0.32 -0.07", "O 158 (In3Ga) 3.28 0.18 -0.03", "O 155 (In3) 3.35 -0.56 -0.01", "In 25 (5 O) 3.35 0.16 -0.12", "In 22 (6 O) 3.44 0.06 -0.20", "O 126 (In3Zn, was In3) 3.66 -0.66 -0.01", "In 41 (5 O) 3.83 -0.35 -0.16", "In 30 (5 O) 3.87 0.11 0.07", "O 117 (In3) 3.96 -0.35 -0.04", "O 163 (In2Ga2) 3.98 0.78 0.08", "O 147 (In2GaZn) 4.00 0.30 -0.08"]}, "initial-state_shifts_in_r²SCAN_of_the_cell's_98_O": {"mean_change_from_the_perfect_film_of_the_12_within_4_Å_eV": -0.06, "greatest_eV": {"here": 0.78, "at_the_same_sites_in_the_perfect_film": 0.72}, "number_over_+0.8_eV": {"here": 0, "at_the_same_sites_in_the_perfect_film": 0}}, "rough_addition_to_the_shifts_beside_the_defect_if_it_were_alone,_with_no_background_or_free_carriers,_as_a_point_charge_in_the_film's_calculated_static_permittivity_eV": -0.18, "mean_seconds_for_one_hole_on_16_vCPUs,_with_the_last_two_starting_from_r²SCAN's_orbitals": {"the start in PBEsol": 248, "r²SCAN": 350, "LAK": 473, "HSE06": 2852}, "run_times": ["r²SCAN ground state, with core levels and field gradients, in VASP, 2 runs (168 to 169 atoms): 821 to 1,169 s each on 16 vCPUs (AMD EPYC).", "single points with a core hole in r²SCAN, then LAK, then HSE06, in VASP, 2 runs (169 atoms): 3,782 to 4,068 s each on 16 vCPUs (AMD EPYC).", "LAK ground state, with core levels and field gradients, in VASP (169 atoms): 534 s on 16 vCPUs (AMD EPYC).", "HSE06 ground state, with core levels and field gradients, in VASP (169 atoms): 3,151 s on 16 vCPUs (AMD EPYC)."]}